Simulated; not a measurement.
{"formula": "LaZnSn", "space_group": "P6_3/mmc", "property": "orbital make-up of the electronic states", "method": {"name": "r²SCAN, with Löwdin's projections of the states", "program": "our DFT code", "known_error": "In our tests on 61 crystals, our DFT code and VASP agreed within 0.05 eV on a centre and 1 point on a share nine times in ten, but another choice of orbitals often changes a share by 10 to 60% of itself, and typically moves a centre by 0.1 eV, or by 0.3 for an early metal's d and 0.7 for a metal's p."}, "notes": ["Our DFT code projects the states on free atoms' orbitals, made orthogonal by Löwdin's method, and our own script averages over energy, so counts and shares are approximate.", "A shell's centre is the mean energy of the middle 80% of its filled states, over all its element's atoms, and its marks are the means around their 10% and 90% points. Its count includes its share of the bonds, so a formally empty shell has one too.", "In our tests against measurement (in arXiv:1505.05245 and arXiv:2007.11150), r²SCAN put the d states of Zn and Cd 1.6 to 3.2 eV too high.", "Energies are from the Fermi level, and states are counted down to −12 eV, or −17 for La 5d, Zn 3d, Sn 5s and Sn 5p. A shell may have gaps between its marks, so its centre is a mean and needn't be a level. Weight in a distant band can pull a mark far out, and the centre too.", "Densities of states are of both spins, and are converged to about 5%, except beside narrow peaks and in dips. Those at the Fermi level are averaged over about 0.1 eV, so beside a steep edge they take in its tail.", "The rest of the states lies in shells that aren't named, such as most elements' outer s, or in no orbital, as between the atoms. Most metals' empty p shells aren't projected on, so their neighbours' counts and shares take in part of that weight.", "The d shell of La is wide enough to take in part of the neighbours' states, so its weight in the filled states and at the Fermi level can be too high.", "The f shell of La is empty in the free atom, so its count is mixed in from other states, and its weight in the filled states and at the Fermi level depends much on the projection.", "These states are calculated without spin–orbit coupling, which would split Sn 5p."], "structure": {"cell": {"a": 4.581, "c": 17.359}, "sites": [["La", "2a", 0, 0, 0], ["La", "2b", 0, 0, 0.25], ["Zn", "4f", "1/3", "2/3", 0.1557], ["Sn", "4f", "1/3", "2/3", 0.617]], "relaxed_in": "r²SCAN", "starting_structure": "a calculated one from the Materials Project"}, "values": {"filled_shells": {"La 5d": {"electrons_per_atom": 2.3, "centre_eV": -2.19, "lower_mark_eV": -6.6, "upper_mark_eV": -0.7}, "La 4f": {"electrons_per_atom": 0.1, "centre_eV": -1.61, "lower_mark_eV": -4.9, "upper_mark_eV": -0.5}, "Zn 3d": {"electrons_per_atom": 9.9, "centre_eV": -7.59, "lower_mark_eV": -7.9, "upper_mark_eV": -7.3}, "Sn 5s": {"electrons_per_atom": 1.4, "centre_eV": -7.6, "lower_mark_eV": -8.7, "upper_mark_eV": -4.3}, "Sn 5p": {"electrons_per_atom": 3.4, "centre_eV": -2.18, "lower_mark_eV": -4.9, "upper_mark_eV": -1.1}}, "states_at_the_fermi_level_per_eV_per_atom": 0.15, "mean_states_per_eV_per_atom_in_ranges_from_the_fermi_level": {"−1.5 to 0 eV": 0.55, "−0.3 to 0 eV": 0.1, "0 to 0.3 eV": 0.24, "0 to 1.5 eV": 0.68}, "shares_at_the_fermi_level_percent": {"La 5d": 68, "Sn 5p": 13, "La 4f": 6, "Zn 3d": 1, "Sn 5s": 1, "the rest": 12}, "states_at_the_fermi_level_per_eV_per_atom_of_its_element": {"La 5d": 0.3, "La 4f": 0.025, "Zn 3d": 0.004, "Sn 5s": 0.003, "Sn 5p": 0.057}}, "ground_state": {"method": "r²SCAN", "program": "our DFT code", "energy_above_hull_meV_per_atom": 0, "magnetic_order": "none"}, "notes_on_the_results": {"notes": ["Within 1.5 eV of the Fermi level the density of states, per eV and atom and averaged over about 0.1 eV, is highest (2.03) at the upper end of that range. Within 1.5 eV of the Fermi level it is lowest (0.093) at −0.20 eV."]}, "run_times": {"this_property": ["Our DFT code, r²SCAN single point with density of states (12 atoms, 243 k-points, 1,156-point k-mesh for the density of states): 18 s on 16 vCPUs (AMD EPYC)."]}}